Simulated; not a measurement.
{"formula": "Ni3Cu2Zn2", "space_group": "C2/m", "property": "orbital make-up of the electronic states", "method": {"name": "r²SCAN, with Löwdin's projections of the states", "program": "our DFT code", "known_error": "In our tests on 61 crystals, our DFT code and VASP agreed within 0.05 eV on a centre and 1 point on a share nine times in ten, but another choice of orbitals often changes a share by 10 to 60% of itself, and typically moves a centre by 0.1 eV, or by 0.3 for an early metal's d and 0.7 for a metal's p."}, "notes": ["Our DFT code projects the states on free atoms' orbitals, made orthogonal by Löwdin's method, and our own script averages over energy, so counts and shares are approximate.", "A shell's centre is the mean energy of the middle 80% of its filled states, over all its element's atoms, and its marks are the means around their 10% and 90% points. Its count includes its share of the bonds, so a formally empty shell has one too.", "In our tests against measurement (in arXiv:1505.05245 and arXiv:2007.11150), r²SCAN put the d states of Zn and Cd 1.6 to 3.2 eV too high.", "Energies are from the Fermi level, and states are counted down to −12 eV, or −17 for Zn 3d. A shell may have gaps between its marks, so its centre is a mean and needn't be a level. Weight in a distant band can pull a mark far out, and the centre too.", "Densities of states are of both spins, and are converged to about 5%, except beside narrow peaks and in dips. Those at the Fermi level are averaged over about 0.1 eV, so beside a steep edge they take in its tail.", "The rest of the states lies in shells that aren't named, such as most elements' outer s, or in no orbital, as between the atoms. Most metals' empty p shells aren't projected on, so their neighbours' counts and shares take in part of that weight."], "values": {"filled_shells": {"Ni 3d": {"electrons_per_atom": 9.0, "centre_eV": -1.66, "lower_mark_eV": -3.5, "upper_mark_eV": -0.4}, "Cu 3d": {"electrons_per_atom": 9.8, "centre_eV": -3.23, "lower_mark_eV": -4.5, "upper_mark_eV": -1.8}, "Zn 3d": {"electrons_per_atom": 10.0, "centre_eV": -7.66, "lower_mark_eV": -8.1, "upper_mark_eV": -6.9}}, "states_at_the_fermi_level_per_eV_per_atom": 0.62, "mean_states_per_eV_per_atom_in_ranges_from_the_fermi_level": {"−1.5 to 0 eV": 1.45, "−0.3 to 0 eV": 0.84, "0 to 0.3 eV": 0.51, "0 to 1.5 eV": 0.37}, "shares_at_the_fermi_level_percent": {"Ni 3d": 70, "Cu 3d": 5, "the rest": 24}, "states_at_the_fermi_level_per_eV_per_atom_of_its_element": {"Ni 3d": 1.01, "Cu 3d": 0.12, "Zn 3d": 0.011}}, "structure": {"cell": {"a": 10.796, "b": 2.553, "c": 6.197, "beta": 110.72}, "sites": [["Ni", "2a", 0, 0, 0], ["Ni", "4i", 0.288, 0, 0.8573], ["Cu", "4i", 0.1429, 0, 0.425], ["Zn", "4i", 0.4226, 0, 0.2727]], "relaxed_in": "r²SCAN", "starting_structure": "a calculated one from the Alexandria database"}, "ground_state": {"method": "r²SCAN", "program": "our DFT code", "energy_above_hull_meV_per_atom": 71, "magnetic_order": "none"}, "notes_on_the_results": {"notes": ["Within 1.5 eV of the Fermi level the density of states, per eV and atom and averaged over about 0.1 eV, is highest (1.87) at −1.45 eV. Within 1.5 eV of the Fermi level it is lowest (0.28) at the upper end of that range."]}, "run_times": {"this_property": ["Our DFT code, r²SCAN single point with density of states (7 atoms, 1,176 k-points, 8,112-point k-mesh for the density of states): 38 s on 16 vCPUs (AMD EPYC)."]}}